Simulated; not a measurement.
{"formula": "Y3Sc2Ga3O12", "space_group": "Ia-3d", "property": "relaxed structure and formation energy", "method": {"name": "r²SCAN", "program": "dft", "known_error": "On oxides and halides in our tests, it missed measured formation enthalpies by 0.07 eV per atom and volumes by 1% on average. Its competing phases and elements may have used any of our builds. Put on one zero, their energies agreed within 0.13 meV per atom in nine of ten, but about one magnetic run in fifty ended in another state."}, "notes": ["A learned potential took the relaxation's first steps, and DFT finished it. No distortion of lower symmetry was looked for, except any that an order of spins or orbitals brings, so the crystal may be unstable against one.", "The hull is built from a list of measured and predicted phases of these elements, in the same method. Most of those were relaxed by a learned potential and then loosely by DFT, which in a few left the potential's cell as it was.", "In our tests the cohesive energies of 22 transition metals missed by 0.4 eV per atom on average, and a compound carries its elements' errors in proportion.", "Our list of phases has no other structure of this formula, so none was compared.", "The relaxed crystal is itself among the listed phases, one from the Materials Project.", "The gap in r²SCAN is typically 20 to 30% too narrow, by our tests."], "structure": {"cell": {"a": 12.482}, "sites": [["Y", "24c", 0.125, 0, 0.25], ["Sc", "16a", 0, 0, 0], ["Ga", "24d", 0.375, 0, 0.25], ["O", "96h", 0.0282, 0.0586, 0.6546]], "relaxed_in": "r²SCAN", "before_relaxation": {"source": "a calculated one from the Materials Project", "space_group": "Ia-3d", "cell": {"a": 12.613}, "sites": [["Y", "24c", 0.125, 0, 0.25], ["Sc", "16a", 0, 0, 0], ["Ga", "24d", 0.375, 0, 0.25], ["O", "96h", 0.0277, 0.0582, 0.6545]]}}, "values": {"formation_energy_eV_per_atom": -3.261, "energy_above_hull_meV_per_atom": 0, "cohesive_energy_eV_per_atom": 6.41, "band_gap_eV": 4.38, "gap_is_direct": true, "least_direct_gap_eV": 4.38, "density_g_per_cm3": 5.18, "volume_Å3_per_atom": 12.15, "magnetic_order": "none", "dimensions_of_bonding": 3, "is_polar": false, "nearest_neighbours_Å": {"Ga–O": 1.85, "Sc–O": 2.09, "Y–O": 2.37}, "neighbours": {"Y": "8 O (4 at 2.37 and 4 at 2.44 Å)", "Sc": "6 O at 2.09 Å [ScO₆ octahedron, angles 84 to 96°]", "Ga": "4 O at 1.85 Å [GaO₄ tetrahedron, angles 98 to 115°]", "O": "1 Ga at 1.85 Å, 1 Sc at 2.09 Å (Ga–O–Sc 124°) and 2 Y at 2.37 and 2.44 Å"}, "shortest_distances_of_other_pairs_Å": {"Y–Ga": 3.12, "Y–Sc": 3.49, "Sc–Ga": 3.49, "Y–Y": 3.82, "Ga–Ga": 3.82}, "lowest_mixture_of_other_formulas": [{"formula": "Y3Ga5O12", "space_group": "Ia-3d", "share_of_atoms": 0.6, "formation_energy_eV_per_atom": -2.82, "structure_is_from": "the Materials Project"}, {"formula": "Sc2O3", "space_group": "Ia-3", "share_of_atoms": 0.2, "formation_energy_eV_per_atom": -3.857, "structure_is_from": "the Materials Project"}, {"formula": "Y3ScO6", "space_group": "R-3", "share_of_atoms": 0.2, "formation_energy_eV_per_atom": -3.873, "structure_is_by_analogy": true}], "energy_above_that_mixture_meV_per_atom": -23}, "measured": ["Measured: density 5.2 g/cm³ (garnet, single crystal, undoped)."], "notes_on_the_results": {"notes": ["Through its 8 O, Y shares edges with 4 Y, 4 Sc and 2 Ga, and corners with 4 Ga. Through its 6 O, Sc shares edges with 6 Y, and corners with 6 Ga. Through its 4 O, Ga shares edges with 2 Y, and corners with 4 Y and 4 Sc.", "The formation energy is relative to hcp Y (ferromagnetic in r²SCAN, unlike the real metal; the moments lower that metal by about 40 meV per Y atom), hcp Sc (ferromagnetic in r²SCAN, unlike the real metal; the moments lower that metal by about 40 meV per Sc atom), α-Ga and O₂ molecules.", "No moments survive from a start with parallel spins.", "The band gap is direct, at Γ."]}, "run_times": {"relaxation_and_ground_state": ["The learned potential PET-MAD, first guess at the structure, which DFT may not use (80 atoms): 13 s on 4 vCPUs (AMD EPYC).", "r²SCAN single point, 2 runs (80 atoms): 42 s (3×3×3 k-mesh, spin-polarised) and 73 s (4×4×4 k-mesh) on 4 vCPUs.", "r²SCAN relaxation (80 atoms, 3×3×3 k-mesh, 5 steps): 16 s on 16 vCPUs (AMD EPYC).", "r²SCAN single point with band energies, 2 runs (80 atoms, 3×3×3 k-mesh): 33 s (bands at 2 k-points) and 4.4 min (bands at 8 k-points) on 4 vCPUs.", "Together these used 33 vCPU-minutes."]}}